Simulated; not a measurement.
{"formula": "Ca3Rh2Ge3O12", "space_group": "Ia-3d", "property": "phonon spectrum", "method": {"name": "harmonic phonons by finite displacements in r²SCAN", "program": "The DFT code for the forces and phonopy 4.13 for the interpolation, with our own scripts for the force constants and sums", "known_error": "In our tests of r²SCAN on insulators without moments, the highest optical frequency at Γ, without any longitudinal shift, was typically 1.3% from the measured one (91 crystals) and the entropy at 298 K 1.2% (62), with nine in ten within about 6 and 4%, but one soft polar mode was 30% too low."}, "notes": ["The force constants are from frozen waves at 2 distinct wavevectors, on a superlattice that is at least 12 Å across.", "The LO–TO splitting is from Born charges and ε∞ found by perturbation theory with r²SCAN.", "The sums over the modes are given whether or not the crystal survives to each temperature, and leave out anharmonicity and thermal expansion.", "An instability between the calculated wavevectors could be missed, as could a weak one to a uniform strain.", "The Debye temperature is that of a Debye spectrum with the same mean frequency, and can lie far from the usual one, which rests on the sound waves.", "The dispersion's lines are in the reciprocal axes of the conventional cell, and run from Γ up to the wave that doubles the primitive cell. A point with * is interpolated, which is least sure for the lowest branches, and can make a real mode imaginary. At ζ = 0 the longitudinal modes have their shift for that direction. Only the lowest and the highest modes are listed, and … stands for the rest.", "The remaining notes are on the crystal's structure and ground state.", "In our tests on compounds of Rh, Ir, Pd, Pt or Au with oxygen or a halogen, the gap in r²SCAN was typically 30 to 50% narrower than HSE06's, which may itself be too wide."], "structure": {"cell": {"a": 12.36}, "sites": [["Ca", "24c", 0.125, 0, 0.25], ["Rh", "16a", 0, 0, 0], ["Ge", "24d", 0.375, 0, 0.25], ["O", "96h", 0.0338, 0.0532, 0.6536]], "relaxed_in": "r²SCAN", "starting_structure": "a calculated one from the Materials Project"}, "values": {"has_imaginary_modes": false, "highest_frequency_cm-1": 798, "optical_frequencies_at_gamma_cm-1": [106, 106, 106, 119, 121, 121, 121, 123, 123, 123, 128, 132, 132, 132, 134, 134, 145, 145, 149, 149, 149, 153, 153, 153, 154, 154, 154, 157, 157, 157, 162, 162, 162, 168, 168, 168, 175, 175, 175, 181, 181, 181, 182, 182, 182, 186, 190, 190, 190, 191, 191, 191, 213, 213, 213, 215, 215, 215, 215, 215, 222, 222, 222, 226, 226, 226, 242, 243, 244, 244, 244, 258, 258, 258, 259, 259, 263, 263, 263, 267, 267, 267, 269, 269, 269, 278, 278, 278, 287, 287, 287, 288, 288, 297, 297, 297, 302, 302, 302, 307, 307, 308, 308, 308, 312, 315, 322, 322, 322, 326, 326, 326, 329, 329, 329, 335, 335, 341, 341, 341, 341, 348, 348, 348, 367, 367, 373, 373, 373, 379, 379, 379, 383, 383, 383, 388, 398, 398, 398, 412, 412, 417, 417, 422, 422, 422, 428, 428, 428, 430, 430, 432, 432, 432, 434, 434, 434, 437, 437, 437, 444, 456, 474, 477, 477, 477, 484, 484, 491, 491, 491, 491, 491, 491, 492, 492, 494, 494, 494, 507, 507, 507, 512, 512, 512, 535, 535, 535, 584, 664, 664, 664, 670, 670, 670, 672, 672, 672, 679, 679, 679, 705, 705, 709, 709, 709, 714, 714, 714, 719, 719, 719, 728, 736, 736, 736, 741, 751, 751, 751, 753, 753, 756, 756, 756, 756, 756, 757, 757, 761, 761, 761, 769, 794, 798, 798, 798], "frequencies_at_zone_boundary_cm-1": {"H": [86, 86, 86, 86, 86, 86, 94, 94, 94, 94, 101, 101, 142, 142, 142, 142, 142, 142, 146, 146, 146, 146, 156, 156, 156, 156, 156, 156, 161, 161, 162, 162, 162, 162, 171, 171, 171, 171, 171, 171, 176, 176, 176, 176, 176, 176, 190, 190, 190, 190, 190, 190, 191, 191, 196, 196, 196, 196, 201, 201, 201, 201, 201, 201, 219, 219, 233, 233, 247, 247, 247, 247, 247, 247, 255, 255, 255, 255, 255, 255, 271, 271, 271, 271, 271, 271, 275, 275, 275, 275, 283, 283, 283, 283, 283, 283, 291, 291, 291, 291, 300, 300, 312, 312, 312, 312, 312, 312, 321, 321, 321, 321, 321, 321, 334, 334, 334, 334, 334, 334, 354, 354, 368, 368, 368, 368, 373, 373, 373, 373, 373, 373, 377, 377, 377, 377, 377, 377, 391, 391, 391, 391, 391, 391, 416, 416, 416, 416, 416, 416, 430, 430, 430, 430, 436, 436, 436, 436, 436, 436, 446, 446, 446, 446, 446, 446, 450, 450, 479, 479, 479, 479, 479, 479, 491, 491, 491, 491, 502, 502, 502, 502, 502, 502, 529, 529, 544, 544, 544, 544, 544, 544, 665, 665, 665, 665, 672, 672, 672, 672, 672, 672, 676, 676, 715, 715, 715, 715, 720, 720, 720, 720, 720, 720, 730, 730, 730, 730, 730, 730, 756, 756, 756, 756, 756, 756, 760, 760, 760, 760, 760, 760, 771, 771, 787, 787, 787, 787, 787, 787]}, "dispersion_cm-1": {"(ζ, 0, 0)": {"ζ = 0": [0, 0, 0, 106, 106, 107, 119, 121, 121, 121, 123, 123, 123, 128, 132, 132, 132, 134, 134, 145, 145, 149, 149, 149, 153, 153, 153, 154, 154, 154, 157, 157, "…", 761, 761, 761, 769, 780, 794, 798, 798, 798], "ζ = 1/2*": [45, 45, 89, 99, 103, 103, 103, 107, 107, 109, 110, 119, 130, 130, 133, 133, 135, 142, 146, 146, 146, "…", 773, 783, 791, 794, 794, 796], "ζ = 1": [86, 86, 86, 86, 86, 86, 94, 94, 94, 94, 101, 101, 142, 142, 142, 142, 142, 142, 146, 146, 146, 146, 156, 156, 156, 156, 156, 156, 161, 161, 162, 162, 162, 162, 171, 171, 171, 171, 171, 171, 176, 176, 176, 176, 176, 176, 190, 190, 190, 190, 190, 190, 191, 191, 196, 196, 196, 196, 201, 201, 201, 201, 201, 201, 219, 219, "…", 730, 730, 730, 730, 730, 730, 756, 756, 756, 756, 756, 756, 760, 760, 760, 760, 760, 760, 771, 771, 787, 787, 787, 787, 787, 787]}, "(ζ, ζ, 0)": {"ζ = 0": [0, 0, 0, 106, 106, 107, 119, 121, 121, 121, 123, 123, 123, 128, 132, 132, 132, 134, 134, 145, 145, 149, 149, 149, 153, 153, 153, 154, 154, 154, 157, 157, "…", 761, 761, 761, 769, 780, 794, 798, 798, 798], "ζ = 1/4*": [32, 38, 63, 98, 102, 108, 110, 114, 117, 118, 120, 121, 123, 127, 132, "…", 781, 792, 796, 798, 798], "ζ = 1/2*": [62, 62, 77, 77, 111, 111, 114, 114, 115, 115, 121, 121, 124, 124, 131, 131, 132, 132, 146, 146, 148, 148, 150, 150, 151, 151, 156, 156, 159, 159, "…", 763, 763, 768, 768, 777, 777, 792, 792, 797, 797]}, "(ζ, ζ, ζ)": {"ζ = 0": [0, 0, 0, 106, 106, 107, 119, 121, 121, 121, 123, 123, 123, 128, 132, 132, 132, 134, 134, 145, 145, 149, 149, 149, 153, 153, 153, 154, 154, 154, 157, 157, "…", 761, 761, 761, 769, 780, 794, 798, 798, 798], "ζ = 1/2*": [86, 86, 86, 86, 87, 87, 87, 87, 133, 133, 133, 133, 142, 142, 142, 142, 142, 142, 142, 142, 144, 144, 144, 144, 145, 145, 145, 145, 158, 158, 158, 158, 171, 171, 171, 171, 172, 172, 172, 172, 175, 175, 175, 175, 178, 178, 178, 178, 182, 182, 182, 182, 185, 185, 185, 185, 196, 196, 196, 196, "…", 751, 751, 751, 751, 758, 758, 758, 758, 761, 761, 761, 761, 773, 773, 773, 773, 795, 795, 795, 795], "ζ = 1": [86, 86, 86, 86, 86, 86, 94, 94, 94, 94, 101, 101, 142, 142, 142, 142, 142, 142, 146, 146, 146, 146, 156, 156, 156, 156, 156, 156, 161, 161, 162, 162, 162, 162, 171, 171, 171, 171, 171, 171, 176, 176, 176, 176, 176, 176, 190, 190, 190, 190, 190, 190, 191, 191, 196, 196, 196, 196, 201, 201, 201, 201, 201, 201, 219, 219, "…", 730, 730, 730, 730, 730, 730, 756, 756, 756, 756, 756, 756, 760, 760, 760, 760, 760, 760, 771, 771, 787, 787, 787, 787, 787, 787]}}, "density_of_states": {"bin_width_cm-1": 40, "percent_of_modes": [0, 1, 3, 8, 11, 5, 8, 9, 6, 7, 7, 5, 6, 2, 0, 0, 3, 5, 8, 4]}, "mean_frequency_cm-1": 385, "mean_frequency_by_element_cm-1": {"Ca": 222, "Rh": 251, "Ge": 296, "O": 471}, "debye_temperature_of_the_mean_frequency_K": 739, "widest_gap_cm-1": 80, "branch_groups": [{"branches": 192, "range_cm-1": [0, 584], "kinetic_energy_percent": {"O": 53, "Ca": 19, "Ge": 16, "Rh": 12}}, {"branches": 48, "range_cm-1": [664, 798], "kinetic_energy_percent": {"O": 89, "Ge": 10}}], "zero_point_energy_meV_per_atom": 71.7, "vibrational_free_energy_meV_per_atom": {"50 K": 72, "100 K": 71, "200 K": 63, "298 K": 49, "600 K": -30, "1000 K": -189}, "vibrational_entropy_J_per_K_mol_atoms": {"50 K": 0.7, "100 K": 3.4, "200 K": 10.7, "298 K": 17.3, "600 K": 32.0, "1000 K": 44.0}, "isochoric_heat_capacity_J_per_K_mol_atoms": {"50 K": 1.9, "100 K": 6.8, "200 K": 14.3, "298 K": 18.5, "600 K": 22.9, "1000 K": 24.2}, "isochoric_specific_heat_at_298_K_J_per_g_K": 0.502, "mean_on_site_force_constant_N_per_m": {"Ca": 133, "Rh": 489, "Ge": 545, "O": 244}, "rms_displacement_along_one_axis_at_298_K_Å": {"Ca": 0.078, "Rh": 0.054, "Ge": 0.06, "O": 0.076}, "rms_displacement_along_one_axis_at_0_K_Å": {"Ca": 0.047, "Rh": 0.029, "Ge": 0.034, "O": 0.053}}, "ground_state": {"method": "r²SCAN", "program": "dft", "energy_above_hull_meV_per_atom": 0, "magnetic_order": "none"}, "notes_on_the_results": {"notes": ["The optical frequencies at Γ are without the shift of the longitudinal modes, which takes none above the highest.", "The zone's boundary is listed only where a wave doubles the cell. The softest mode there has 31% of its kinetic energy on Ge, 27% on O, 26% on Rh and 16% on Ca."]}, "run_times": {"this_property": ["r²SCAN single point, 19 runs: from 20 s (80 atoms, 32 k-points) to 5.2 min (160 atoms, 16 k-points) on 16 vCPUs, summing to 37 min.", "r²SCAN DFPT permittivity and Born charges with their ground state (80 atoms, 3×3×3 k-mesh, further k-points of its own for the field's response): 1.7 min on 16 vCPUs (Intel Xeon).", "phonopy, phonon spectrum and thermal properties from given force constants (80 atoms): 12 s on 4 vCPUs (AMD EPYC).", "phonopy, phonon density of states from given force constants (80 atoms): 3 s on 4 vCPUs (AMD EPYC).", "phonopy, phonon dispersion from given force constants (80 atoms): 3 s on 4 vCPUs (AMD EPYC).", "Together these used 10 vCPU-hours."]}}